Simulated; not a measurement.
{"material": "amorphous Al₀.₈La₀.₂O₀.₉₁N₀.₃₉ on InP", "family": "amorphous insulators on silicon, germanium and other cubic channels", "design": {"channel": "InP", "host": "Al", "guest": "La", "share": 0.2, "nitrogen": 0.3}, "what": "one periodic stack of amorphous Al₀.₈La₀.₂O₀.₉₁N₀.₃₉ and InP(001), with two interfaces", "formula": "Al59In48La15N32O75P40", "method": "A stack is periodic, with two abrupt interfaces on InP(001), and has no native oxide, interlayer, hydrogen or fixed charge. Both of the channel's faces end in In. The insulator has just enough extra anions to take the electrons of the faces' cut bonds. The insulator was melted and quenched between the faces by the learned potential PET-MAD, with every mass set to 25 u, under restraints that keep the channel whole, its back bonds free of anions, the anions apart and the film unpolarised. Then r²SCAN relaxed it for up to about eight steps at one k-point, with the channel's inner planes held, and lined up the two sides by the potentials at their atoms. The insulator's edges are medians over 6 cells of the glass alone, which PET-MAD quenched and r²SCAN relaxed. They are from PBE0 with 1/ε∞ of exact exchange, in one snapshot of PET-MAD's zero-point and 300 K vibrations. The channel's edges are HSE06's at r²SCAN's lattice, with the valence edge raised as spin–orbit coupling raises r²SCAN's. The code is our DFT code, but for the channel's lattice and spin–orbit shift and the glass's ε∞, which are VASP's.", "check_against_measurements": {"summary": "This method failed its check, against internal photoemission from one group on 12 channels and photoemission from seven groups on silicon. Between channels, a change in the insulator's conduction edge over the channel's valence edge was 0.68 eV off (root mean square), where 0.5 was allowed and predicting no change gives 0.70. A change of insulator was 0.69 eV off for electrons, against 0.64, and 0.87 for holes, against 0.92. Without silica, both were about twice as far off as predicting no change. Against internal photoemission, the conduction edges of insulators other than silica lay 0.5 eV too low on silicon, on average, and 0.5 eV too high on germanium. Barriers for holes were 0.7 eV too high on average, and Al₂O₃'s and HfO₂'s on silicon 0.9 to 2.3 eV too high. Nine of the alloy channels weren't compared, SiGe among them. The channel's gap, which the barrier for electrons subtracts, is unchecked, as are the density, the permittivity and the bonds.", "properties": {}}, "caveats": ["The potential feels no long-range field, and it sets where the ions near the interface end up, and so the interface's dipole. Melting eight pairs again in r²SCAN moved their mean barriers by up to 0.7 eV, and the standard errors leave that out.", "A stack has a gap if r²SCAN gives it over 0.3 eV at its one k-point. The others are averaged in, and the mean is unsound if they are the majority.", "By our own rule, a cell is partly crystallised if its cations' strongest Bragg peak is over half a perfect crystal's. Glassy ones have 0.15 to 0.4 of it, and some lie between.", "The hybrid's gaps of these glasses can miss those of real films by about 2 eV either way. Silica's is 9.9 eV against a measured 8.9 (Afanas'ev and Stesmans, 2000)."], "against_photoemission": "This very pair wasn't compared. In the check's Al₂O₃ on InP, the insulator's conduction edge over the channel's valence edge is within 0.1 eV of one group's measured value, and the barrier for holes is 1.08 eV above what follows from that group's gap of the insulator. Nitrogen moves the valence edge, and this design may miss by another amount.", "this_stack": {"electron_barrier_ev": 2.107, "hole_barrier_ev": 1.546, "r2scan_gap_at_one_k_point_ev": 1.421}, "mean_of_all_stacks": {"electron_barrier_ev": 2.429, "hole_barrier_ev": 1.226, "percent_with_a_gap": 90.0}, "partly_crystallised": false, "strongest_bragg_peak_of_the_cations": 0.118, "mean_atom_of_the_channel_faces": {"bonds_to_insulator_anions": 2.188, "bonds_to_insulator_cations": 0.312, "bonds_along_the_face": 0.125, "share_with_under_four_bonds": 0.062}, "largest_force_left_ev_angstrom": 0.055, "quench_ps": 13.8, "structure_from_learned_potential": {"lattice_angstrom": [[11.81, 0.0, 0.0], [0.0, 11.81, 0.0], [0.0, 0.0, 33.354]], "sites_fractional": [["In", 0.0687, 0.0513, 0.4602], ["In", 0.25, 0.2803, 0.4379], ["In", 0.9346, 0.4571, 0.4497], ["In", 0.2558, 0.7697, 0.4435], ["In", 0.3793, 0.0431, 0.4689], ["In", 0.7854, 0.2797, 0.4326], ["In", 0.4788, 0.4686, 0.4279], ["In", 0.7639, 0.7462, 0.431], ["P", 0.1041, 0.3875, 0.3996], ["P", 0.3683, 0.1315, 0.3985], ["P", 0.1235, 0.8932, 0.4013], ["P", 0.3705, 0.6354, 0.3965], ["P", 0.6305, 0.3713, 0.391], ["P", 0.8917, 0.114, 0.4018], ["P", 0.6156, 0.881, 0.4047], ["P", 0.8874, 0.613, 0.3948], ["In", 0.9996, 0.2475, 0.3549], ["In", 0.2511, 0.0019, 0.3545], ["In", 0.0058, 0.7572, 0.356], ["In", 0.243, 0.5016, 0.3556], ["In", 0.498, 0.243, 0.3529], ["In", 0.7498, 0.9964, 0.358], ["In", 0.5058, 0.7574, 0.3554], ["In", 0.7542, 0.5053, 0.3511], ["P", 0.125, 0.125, 0.3098], ["P", 0.375, 0.375, 0.3098], ["P", 0.125, 0.625, 0.3098], ["P", 0.375, 0.875, 0.3098], ["P", 0.625, 0.125, 0.3098], ["P", 0.875, 0.375, 0.3098], ["P", 0.625, 0.625, 0.3098], ["P", 0.875, 0.875, 0.3098], ["In", 0.0, 0.0, 0.2656], ["In", 0.25, 0.25, 0.2656], ["In", 0.0, 0.5, 0.2656], ["In", 0.25, 0.75, 0.2656], ["In", 0.5, 0.0, 0.2656], ["In", 0.75, 0.25, 0.2656], ["In", 0.5, 0.5, 0.2656], ["In", 0.75, 0.75, 0.2656], ["P", 0.125, 0.375, 0.2213], ["P", 0.375, 0.125, 0.2213], ["P", 0.125, 0.875, 0.2213], ["P", 0.375, 0.625, 0.2213], ["P", 0.625, 0.375, 0.2213], ["P", 0.875, 0.125, 0.2213], ["P", 0.625, 0.875, 0.2213], ["P", 0.875, 0.625, 0.2213], ["In", 0.0, 0.25, 0.177], ["In", 0.25, 0.0, 0.177], ["In", 0.0, 0.75, 0.177], ["In", 0.25, 0.5, 0.177], ["In", 0.5, 0.25, 0.177], ["In", 0.75, 0.0, 0.177], ["In", 0.5, 0.75, 0.177], ["In", 0.75, 0.5, 0.177], ["P", 0.125, 0.125, 0.1328], ["P", 0.375, 0.375, 0.1328], ["P", 0.125, 0.625, 0.1328], ["P", 0.375, 0.875, 0.1328], ["P", 0.625, 0.125, 0.1328], ["P", 0.875, 0.375, 0.1328], ["P", 0.625, 0.625, 0.1328], ["P", 0.875, 0.875, 0.1328], ["In", 0.9968, 0.0048, 0.0902], ["In", 0.2519, 0.2555, 0.0868], ["In", 0.9998, 0.5006, 0.088], ["In", 0.2511, 0.7555, 0.0905], ["In", 0.4984, 0.0013, 0.088], ["In", 0.7475, 0.2498, 0.0862], ["In", 0.5032, 0.4918, 0.0849], ["In", 0.7584, 0.7423, 0.0901], ["P", 0.1352, 0.3925, 0.0391], ["P", 0.3861, 0.1354, 0.0407], ["P", 0.1246, 0.8829, 0.0472], ["P", 0.3991, 0.6529, 0.0474], ["P", 0.6254, 0.3586, 0.0349], ["P", 0.8805, 0.1249, 0.0431], ["P", 0.646, 0.8836, 0.048], ["P", 0.8692, 0.6118, 0.0421], ["In", 0.9858, 0.2718, 0.0006], ["In", 0.235, 0.0216, 0.0037], ["In", 0.9905, 0.7584, 0.0069], ["In", 0.2344, 0.5789, 0.0078], ["In", 0.5563, 0.1876, 0.9866], ["In", 0.7703, 0.9881, 0.9967], ["In", 0.5827, 0.7236, 0.0051], ["In", 0.7635, 0.4719, 0.9871], ["O", 0.4504, 0.4461, 0.8063], ["Al", 0.4655, 0.555, 0.585], ["N", 0.0388, 0.5809, 0.8404], ["O", 0.5183, 0.5459, 0.4835], ["N", 0.4646, 0.0039, 0.6353], ["N", 0.0203, 0.1746, 0.5719], ["Al", 0.7017, 0.9546, 0.5802], ["O", 0.3259, 0.2604, 0.7815], ["La", 0.8801, 0.0716, 0.7702], ["O", 0.5682, 0.6006, 0.8627], ["Al", 0.2818, 0.6945, 0.815], ["O", 0.7045, 0.9023, 0.8886], ["N", 0.9294, 0.8467, 0.8547], ["Al", 0.1138, 0.322, 0.7337], ["Al", 0.5422, 0.4611, 0.7606], ["Al", 0.0043, 0.4763, 0.5359], ["O", 0.927, 0.5612, 0.5023], ["La", 0.4949, 0.7921, 0.5084], ["Al", 0.1119, 0.7525, 0.7373], ["Al", 0.299, 0.8186, 0.6804], ["O", 0.1155, 0.7321, 0.8967], ["O", 0.4051, 0.0782, 0.5426], ["Al", 0.2699, 0.4944, 0.8772], ["Al", 0.1839, 0.7989, 0.9374], ["O", 0.2158, 0.1467, 0.4794], ["Al", 0.8511, 0.1452, 0.5962], ["Al", 0.5428, 0.1186, 0.5328], ["O", 0.2469, 0.3828, 0.8451], ["Al", 0.84, 0.6881, 0.5149], ["Al", 0.9568, 0.1183, 0.6709], ["N", 0.1921, 0.8151, 0.6406], ["Al", 0.3851, 0.9873, 0.5868], ["O", 0.6181, 0.5731, 0.7848], ["Al", 0.6668, 0.7444, 0.5746], ["Al", 0.1691, 0.9492, 0.7989], ["Al", 0.0972, 0.533, 0.7928], ["O", 0.7083, 0.9643, 0.8014], ["La", 0.2513, 0.2055, 0.5638], ["O", 0.5445, 0.8116, 0.9507], ["N", 0.826, 0.0674, 0.645], ["La", 0.519, 0.321, 0.8667], ["O", 0.7002, 0.4453, 0.5295], ["Al", 0.1436, 0.9602, 0.621], ["Al", 0.2048, 0.5116, 0.5972], ["O", 0.643, 0.1488, 0.8738], ["O", 0.5397, 0.1377, 0.7961], ["N", 0.8445, 0.2311, 0.711], ["O", 0.2529, 0.3488, 0.7055], ["Al", 0.2966, 0.409, 0.7965], ["Al", 0.3911, 0.1312, 0.8082], ["N", 0.0783, 0.9435, 0.5116], ["O", 0.1548, 0.5652, 0.6466], ["N", 0.2495, 0.5575, 0.783], ["Al", 0.2183, 0.9056, 0.5346], ["Al", 0.1202, 0.0787, 0.9315], ["Al", 0.992, 0.0259, 0.5496], ["O", 0.2975, 0.0232, 0.7995], ["O", 0.4508, 0.2277, 0.9342], ["O", 0.8409, 0.4265, 0.7675], ["Al", 0.7564, 0.3085, 0.7496], ["O", 0.7788, 0.6476, 0.5638], ["O", 0.1702, 0.4889, 0.9161], ["O", 0.9555, 0.2566, 0.6435], ["O", 0.8331, 0.0635, 0.8482], ["Al", 0.6938, 0.5987, 0.8312], ["O", 0.2842, 0.9636, 0.6972], ["N", 0.6039, 0.3339, 0.738], ["O", 0.124, 0.1591, 0.9766], ["O", 0.9634, 0.4334, 0.584], ["Al", 0.0442, 0.7394, 0.8493], ["Al", 0.3037, 0.7584, 0.6012], ["O", 0.7269, 0.7428, 0.8232], ["N", 0.5508, 0.4491, 0.6124], ["Al", 0.7341, 0.1466, 0.6822], ["N", 0.3589, 0.3889, 0.4647], ["O", 0.3581, 0.5005, 0.9723], ["O", 0.9607, 0.7518, 0.5374], ["Al", 0.0116, 0.8135, 0.492], ["O", 0.1013, 0.0594, 0.6583], ["La", 0.7817, 0.7375, 0.9233], ["O", 0.1411, 0.9385, 0.9465], ["N", 0.3173, 0.8865, 0.4885], ["Al", 0.6275, 0.0222, 0.9056], ["N", 0.6722, 0.8412, 0.6212], ["Al", 0.7761, 0.8781, 0.8417], ["O", 0.3573, 0.0166, 0.9563], ["Al", 0.4896, 0.3421, 0.5773], ["N", 0.1848, 0.7673, 0.561], ["O", 0.0401, 0.6393, 0.7607], ["Al", 0.9286, 0.5033, 0.8685], ["Al", 0.1347, 0.0176, 0.7107], ["O", 0.6718, 0.0877, 0.7259], ["Al", 0.9663, 0.999, 0.8576], ["O", 0.9489, 0.3424, 0.8553], ["O", 0.6253, 0.2107, 0.6541], ["O", 0.0027, 0.0963, 0.8995], ["O", 0.8346, 0.0193, 0.5632], ["La", 0.122, 0.2259, 0.8439], ["Al", 0.6875, 0.1113, 0.8236], ["N", 0.0576, 0.048, 0.8159], ["O", 0.9731, 0.7162, 0.6206], ["O", 0.4015, 0.8447, 0.5716], ["N", 0.8689, 0.8248, 0.4727], ["La", 0.4667, 0.6182, 0.9274], ["Al", 0.5342, 0.1374, 0.621], ["N", 0.2331, 0.009, 0.5804], ["O", 0.5564, 0.2669, 0.5369], ["O", 0.3211, 0.6302, 0.5029], ["Al", 0.9312, 0.2381, 0.5298], ["O", 0.7317, 0.215, 0.4863], ["O", 0.8178, 0.466, 0.6705], ["Al", 0.3792, 0.109, 0.9088], ["O", 0.2296, 0.1494, 0.9049], ["La", 0.2884, 0.3386, 0.9541], ["Al", 0.5619, 0.1784, 0.7441], ["Al", 0.701, 0.2995, 0.5275], ["Al", 0.0355, 0.7849, 0.5795], ["N", 0.8049, 0.2646, 0.5654], ["O", 0.0181, 0.743, 0.6959], ["N", 0.5534, 0.649, 0.5564], ["Al", 0.0901, 0.7005, 0.6523], ["N", 0.6601, 0.6081, 0.9625], ["N", 0.124, 0.6808, 0.9715], ["N", 0.4209, 0.2371, 0.6081], ["O", 0.4803, 0.992, 0.8992], ["N", 0.1773, 0.3635, 0.6141], ["Al", 0.3025, 0.2182, 0.7302], ["O", 0.6161, 0.0802, 0.5782], ["Al", 0.4721, 0.5985, 0.8224], ["N", 0.7659, 0.2333, 0.7995], ["N", 0.4213, 0.7119, 0.7877], ["Al", 0.5335, 0.8642, 0.6484], ["O", 0.7645, 0.7599, 0.717], ["O", 0.8615, 0.8451, 0.9728], ["Al", 0.3513, 0.6239, 0.7469], ["La", 0.8326, 0.2146, 0.9078], ["O", 0.1171, 0.7103, 0.4786], ["O", 0.1299, 0.9006, 0.7488], ["N", 0.8633, 0.3375, 0.96], ["O", 0.3968, 0.1765, 0.8582], ["La", 0.4844, 0.3567, 0.6711], ["N", 0.781, 0.485, 0.8502], ["O", 0.0024, 0.3519, 0.5063], ["La", 0.7594, 0.9949, 0.4881], ["La", 0.8748, 0.5872, 0.7245], ["Al", 0.0333, 0.3088, 0.6023], ["O", 0.0157, 0.9294, 0.5939], ["O", 0.141, 0.534, 0.5481], ["Al", 0.905, 0.3502, 0.6824], ["La", 0.8515, 0.8562, 0.6621], ["O", 0.5568, 0.0454, 0.4875], ["O", 0.2573, 0.719, 0.7187], ["N", 0.6677, 0.8646, 0.5373], ["La", 0.765, 0.4703, 0.5995], ["O", 0.3992, 0.4427, 0.5517], ["O", 0.9368, 0.1107, 0.501], ["O", 0.4103, 0.7724, 0.6478], ["O", 0.3302, 0.7868, 0.9304], ["La", 0.6169, 0.8103, 0.7599], ["O", 0.4463, 0.5241, 0.7255], ["O", 0.5161, 0.8957, 0.7025], ["O", 0.1573, 0.1666, 0.7309], ["N", 0.68, 0.0878, 0.9536], ["O", 0.7139, 0.6573, 0.4855], ["Al", 0.6322, 0.568, 0.516], ["Al", 0.1886, 0.6594, 0.5225], ["Al", 0.8323, 0.3681, 0.8182], ["O", 0.9737, 0.02, 0.7122], ["Al", 0.1564, 0.4205, 0.6664], ["Al", 0.0776, 0.6052, 0.9243], ["O", 0.1703, 0.7975, 0.8185], ["O", 0.3273, 0.6043, 0.5985], ["O", 0.3962, 0.436, 0.8996], ["O", 0.9321, 0.5824, 0.9152], ["Al", 0.4257, 0.0179, 0.6902], ["N", 0.4318, 0.1567, 0.7135], ["Al", 0.4289, 0.8961, 0.9373], ["N", 0.0358, 0.4102, 0.7004], ["O", 0.1158, 0.3754, 0.7825], ["O", 0.3368, 0.6184, 0.8576], ["Al", 0.3845, 0.4954, 0.502]]}, "structure_after_r2scan": {"lattice_angstrom": [[11.81, 0.0, 0.0], [0.0, 11.81, 0.0], [0.0, 0.0, 33.354]], "sites_fractional": [["In", 0.0632, 0.0433, 0.4621], ["In", 0.2488, 0.2703, 0.4391], ["In", 0.9767, 0.4881, 0.4502], ["In", 0.2447, 0.7681, 0.4441], ["In", 0.3762, 0.0372, 0.4718], ["In", 0.7513, 0.2429, 0.4286], ["In", 0.4681, 0.4706, 0.4303], ["In", 0.7525, 0.7378, 0.4321], ["P", 0.1042, 0.3802, 0.4004], ["P", 0.3682, 0.1254, 0.4001], ["P", 0.1159, 0.8924, 0.4014], ["P", 0.3654, 0.6363, 0.3976], ["P", 0.6232, 0.3739, 0.3932], ["P", 0.8895, 0.1063, 0.4016], ["P", 0.6121, 0.8785, 0.4046], ["P", 0.8813, 0.6091, 0.3954], ["In", 0.993, 0.2442, 0.3542], ["In", 0.249, 0.9991, 0.355], ["In", 0.0036, 0.7547, 0.3556], ["In", 0.243, 0.5012, 0.3554], ["In", 0.494, 0.2398, 0.3533], ["In", 0.7441, 0.9905, 0.3567], ["In", 0.5026, 0.7549, 0.3553], ["In", 0.751, 0.5001, 0.3507], ["P", 0.125, 0.125, 0.3098], ["P", 0.375, 0.375, 0.3098], ["P", 0.125, 0.625, 0.3098], ["P", 0.375, 0.875, 0.3098], ["P", 0.625, 0.125, 0.3098], ["P", 0.875, 0.375, 0.3098], ["P", 0.625, 0.625, 0.3098], ["P", 0.875, 0.875, 0.3098], ["In", 0.0, 0.0, 0.2656], ["In", 0.25, 0.25, 0.2656], ["In", 0.0, 0.5, 0.2656], ["In", 0.25, 0.75, 0.2656], ["In", 0.5, 0.0, 0.2656], ["In", 0.75, 0.25, 0.2656], ["In", 0.5, 0.5, 0.2656], ["In", 0.75, 0.75, 0.2656], ["P", 0.125, 0.375, 0.2213], ["P", 0.375, 0.125, 0.2213], ["P", 0.125, 0.875, 0.2213], ["P", 0.375, 0.625, 0.2213], ["P", 0.625, 0.375, 0.2213], ["P", 0.875, 0.125, 0.2213], ["P", 0.625, 0.875, 0.2213], ["P", 0.875, 0.625, 0.2213], ["In", 0.0, 0.25, 0.177], ["In", 0.25, 0.0, 0.177], ["In", 0.0, 0.75, 0.177], ["In", 0.25, 0.5, 0.177], ["In", 0.5, 0.25, 0.177], ["In", 0.75, 0.0, 0.177], ["In", 0.5, 0.75, 0.177], ["In", 0.75, 0.5, 0.177], ["P", 0.125, 0.125, 0.1328], ["P", 0.375, 0.375, 0.1328], ["P", 0.125, 0.625, 0.1328], ["P", 0.375, 0.875, 0.1328], ["P", 0.625, 0.125, 0.1328], ["P", 0.875, 0.375, 0.1328], ["P", 0.625, 0.625, 0.1328], ["P", 0.875, 0.875, 0.1328], ["In", 0.9974, 0.0033, 0.0904], ["In", 0.2511, 0.2552, 0.0867], ["In", 0.9989, 0.5001, 0.088], ["In", 0.2518, 0.7538, 0.0909], ["In", 0.4974, 0.0008, 0.0882], ["In", 0.7464, 0.2497, 0.0859], ["In", 0.5024, 0.4901, 0.0846], ["In", 0.7588, 0.7411, 0.0901], ["P", 0.1296, 0.3876, 0.0395], ["P", 0.3819, 0.1316, 0.0409], ["P", 0.1212, 0.8768, 0.0478], ["P", 0.3946, 0.6489, 0.0475], ["P", 0.6208, 0.3551, 0.0349], ["P", 0.8763, 0.1199, 0.0437], ["P", 0.6406, 0.878, 0.0486], ["P", 0.8644, 0.6065, 0.0422], ["In", 0.9808, 0.2648, 0.001], ["In", 0.2296, 0.0159, 0.0047], ["In", 0.9865, 0.7531, 0.0075], ["In", 0.2299, 0.5712, 0.0082], ["In", 0.5484, 0.1792, 0.9875], ["In", 0.764, 0.9826, 0.9979], ["In", 0.5776, 0.7165, 0.0059], ["In", 0.76, 0.466, 0.9867], ["O", 0.4384, 0.4332, 0.8068], ["Al", 0.451, 0.5458, 0.5877], ["N", 0.0311, 0.5684, 0.8428], ["O", 0.5071, 0.5424, 0.4865], ["N", 0.4506, 0.9938, 0.6368], ["N", 0.0006, 0.169, 0.5705], ["Al", 0.69, 0.9478, 0.5828], ["O", 0.3125, 0.2466, 0.7829], ["La", 0.8721, 0.0571, 0.7718], ["O", 0.5574, 0.5847, 0.8636], ["Al", 0.2714, 0.6811, 0.8161], ["O", 0.6944, 0.8918, 0.8904], ["N", 0.9183, 0.8328, 0.8566], ["Al", 0.1002, 0.3104, 0.7348], ["Al", 0.5318, 0.4482, 0.7618], ["Al", 0.9882, 0.4676, 0.5371], ["O", 0.9147, 0.5568, 0.5033], ["La", 0.4767, 0.7759, 0.5102], ["Al", 0.099, 0.7401, 0.7386], ["Al", 0.2849, 0.8075, 0.6815], ["O", 0.1048, 0.7218, 0.898], ["O", 0.3977, 0.0641, 0.5419], ["Al", 0.2613, 0.4823, 0.8784], ["Al", 0.1753, 0.788, 0.9383], ["O", 0.2099, 0.1392, 0.4809], ["Al", 0.8413, 0.139, 0.5967], ["Al", 0.5343, 0.1131, 0.5355], ["O", 0.2383, 0.3703, 0.8465], ["Al", 0.8267, 0.6847, 0.5161], ["Al", 0.9421, 0.1086, 0.6721], ["N", 0.177, 0.8062, 0.6416], ["Al", 0.3744, 0.9784, 0.5877], ["O", 0.6064, 0.56, 0.7866], ["Al", 0.6521, 0.7386, 0.5765], ["Al", 0.159, 0.9353, 0.7997], ["Al", 0.0858, 0.5214, 0.7943], ["O", 0.6943, 0.9519, 0.8025], ["La", 0.2398, 0.1971, 0.5653], ["O", 0.5354, 0.8024, 0.9523], ["N", 0.8123, 0.0573, 0.6454], ["La", 0.5058, 0.3074, 0.8663], ["O", 0.6866, 0.4449, 0.5334], ["Al", 0.1308, 0.9531, 0.6221], ["Al", 0.1883, 0.5018, 0.5979], ["O", 0.6333, 0.1364, 0.8745], ["O", 0.5289, 0.1269, 0.7973], ["N", 0.8349, 0.2177, 0.7119], ["O", 0.239, 0.336, 0.7065], ["Al", 0.2838, 0.3962, 0.7973], ["Al", 0.38, 0.1182, 0.8086], ["N", 0.0688, 0.9342, 0.5127], ["O", 0.1376, 0.5543, 0.6473], ["N", 0.238, 0.5454, 0.7844], ["Al", 0.2085, 0.8976, 0.5361], ["Al", 0.1096, 0.0667, 0.9329], ["Al", 0.98, 0.0204, 0.5496], ["O", 0.2883, 0.0079, 0.8003], ["O", 0.4424, 0.2151, 0.9347], ["O", 0.8296, 0.4136, 0.7686], ["Al", 0.7469, 0.2944, 0.751], ["O", 0.7635, 0.643, 0.5641], ["O", 0.1647, 0.4786, 0.9184], ["O", 0.9414, 0.247, 0.6437], ["O", 0.8218, 0.0447, 0.849], ["Al", 0.684, 0.5869, 0.8327], ["O", 0.2694, 0.9525, 0.6985], ["N", 0.5937, 0.3206, 0.74], ["O", 0.1152, 0.1491, 0.9776], ["O", 0.9491, 0.427, 0.585], ["Al", 0.0341, 0.7271, 0.8505], ["Al", 0.2899, 0.7484, 0.6025], ["O", 0.7135, 0.7323, 0.8259], ["N", 0.5369, 0.4393, 0.6147], ["Al", 0.7216, 0.1344, 0.6832], ["N", 0.3516, 0.3837, 0.4663], ["O", 0.3553, 0.4898, 0.9744], ["O", 0.9487, 0.7451, 0.539], ["Al", 0.0018, 0.8042, 0.4936], ["O", 0.0875, 0.0508, 0.6596], ["La", 0.7774, 0.7315, 0.9244], ["O", 0.1316, 0.927, 0.948], ["N", 0.3083, 0.8799, 0.4898], ["Al", 0.6173, 0.0116, 0.9068], ["N", 0.6584, 0.8326, 0.623], ["Al", 0.7656, 0.8689, 0.8431], ["O", 0.3495, 0.0055, 0.9575], ["Al", 0.4792, 0.3333, 0.5786], ["N", 0.1721, 0.7587, 0.5619], ["O", 0.0273, 0.6289, 0.763], ["Al", 0.92, 0.4908, 0.8702], ["Al", 0.1205, 0.006, 0.7116], ["O", 0.6605, 0.0761, 0.7271], ["Al", 0.9565, 0.985, 0.8593], ["O", 0.9395, 0.3301, 0.857], ["O", 0.6106, 0.1995, 0.6567], ["O", 0.9913, 0.083, 0.9012], ["O", 0.8216, 0.0108, 0.5637], ["La", 0.1146, 0.2115, 0.8447], ["Al", 0.6767, 0.0991, 0.8243], ["N", 0.0486, 0.0342, 0.818], ["O", 0.9594, 0.7105, 0.6217], ["O", 0.3859, 0.8358, 0.5729], ["N", 0.8588, 0.8119, 0.4745], ["La", 0.46, 0.6077, 0.9279], ["Al", 0.5215, 0.127, 0.6231], ["N", 0.2225, 0.0024, 0.5818], ["O", 0.5482, 0.2614, 0.537], ["O", 0.3093, 0.6218, 0.5052], ["Al", 0.904, 0.2328, 0.5246], ["O", 0.7675, 0.2514, 0.4887], ["O", 0.8035, 0.4538, 0.6728], ["Al", 0.3692, 0.0968, 0.9096], ["O", 0.2193, 0.1361, 0.9063], ["La", 0.2834, 0.329, 0.9553], ["Al", 0.55, 0.1661, 0.7448], ["Al", 0.6907, 0.3018, 0.5298], ["Al", 0.0236, 0.7788, 0.5808], ["N", 0.7886, 0.2587, 0.5678], ["O", 0.0048, 0.7296, 0.6975], ["N", 0.5384, 0.6422, 0.5597], ["Al", 0.0756, 0.6904, 0.6534], ["N", 0.6541, 0.6014, 0.9633], ["N", 0.1166, 0.6707, 0.9725], ["N", 0.41, 0.2248, 0.6076], ["O", 0.4707, 0.9803, 0.9], ["N", 0.1615, 0.3532, 0.6147], ["Al", 0.2883, 0.2057, 0.7314], ["O", 0.6037, 0.072, 0.5809], ["Al", 0.4631, 0.5851, 0.8227], ["N", 0.7584, 0.2205, 0.8012], ["N", 0.4095, 0.6981, 0.7886], ["Al", 0.5186, 0.8536, 0.6496], ["O", 0.7518, 0.7497, 0.719], ["O", 0.8556, 0.8398, 0.9742], ["Al", 0.3387, 0.6114, 0.7478], ["La", 0.8237, 0.2044, 0.9082], ["O", 0.1046, 0.6972, 0.4787], ["O", 0.1154, 0.8887, 0.75], ["N", 0.8568, 0.3275, 0.9603], ["O", 0.384, 0.1618, 0.8588], ["La", 0.4718, 0.3482, 0.673], ["N", 0.7736, 0.4743, 0.8512], ["O", 0.9879, 0.3488, 0.5046], ["La", 0.7505, 0.9748, 0.4912], ["La", 0.8616, 0.5771, 0.7264], ["Al", 0.0168, 0.2994, 0.6016], ["O", 0.0048, 0.9237, 0.5942], ["O", 0.1261, 0.5246, 0.5485], ["Al", 0.8932, 0.3386, 0.6835], ["La", 0.8385, 0.8456, 0.6635], ["O", 0.5598, 0.0609, 0.4873], ["O", 0.244, 0.707, 0.7198], ["N", 0.6529, 0.8587, 0.5392], ["La", 0.7515, 0.4633, 0.6023], ["O", 0.3881, 0.4335, 0.5536], ["O", 0.9244, 0.097, 0.5005], ["O", 0.3958, 0.7611, 0.6487], ["O", 0.3218, 0.775, 0.9319], ["La", 0.6006, 0.8011, 0.7618], ["O", 0.4346, 0.5105, 0.7269], ["O", 0.5, 0.884, 0.7039], ["O", 0.1426, 0.1544, 0.7328], ["N", 0.6696, 0.0778, 0.9549], ["O", 0.6997, 0.6536, 0.4868], ["Al", 0.6213, 0.5662, 0.5191], ["Al", 0.176, 0.6502, 0.5237], ["Al", 0.8231, 0.3565, 0.8194], ["O", 0.9588, 0.0056, 0.7126], ["Al", 0.1411, 0.4091, 0.6671], ["Al", 0.0697, 0.5939, 0.9254], ["O", 0.1606, 0.7852, 0.8199], ["O", 0.3114, 0.5937, 0.6002], ["O", 0.3881, 0.4247, 0.9009], ["O", 0.9241, 0.5679, 0.9174], ["Al", 0.4107, 0.0067, 0.6915], ["N", 0.4184, 0.1443, 0.7155], ["Al", 0.4199, 0.8849, 0.9382], ["N", 0.0227, 0.3995, 0.7017], ["O", 0.1048, 0.3634, 0.7838], ["O", 0.3271, 0.6063, 0.8587], ["Al", 0.3743, 0.488, 0.5045]]}, "definitions": "The barrier for holes is the channel's valence edge less the insulator's, and that for electrons is the insulator's conduction edge less the channel's. By our own rule, the glass's valence edge passes over one filled level for every 20 anions, which in oxides usually puts it 0.2 to 0.7 eV under the highest, and with nitrogen can put it further. Its conduction edge passes over up to as many empty levels that are spread over fewer than ten atoms.", "run_times": ["r²SCAN and HSE06 on the channel's crystal in our DFT code (8 atoms): 28 s on 16 vCPUs (AMD EPYC).", "melt, quench and vibrations of the glass with PET-MAD, 6 runs (115 atoms): 1,833 to 2,928 s each on 4 vCPUs (AMD EPYC, Intel Xeon).", "r²SCAN relaxation of the glass in our DFT code, 6 runs (115 atoms): 141 to 360 s each on 16 vCPUs (AMD EPYC).", "levels of the glass in our DFT code, once with HSE06 and twice with dielectric-dependent PBE0, 6 runs (115 atoms): 188 to 336 s each on 16 vCPUs (AMD EPYC, Intel Xeon).", "melt and quench of the insulator on the channel with PET-MAD, 10 runs (269 atoms): 971 to 1,706 s each on 16 vCPUs (AMD EPYC).", "r²SCAN relaxation of the stack in our DFT code, 10 runs (269 atoms): 377 to 1,032 s each on 16 vCPUs (AMD EPYC, Intel Xeon)."]}